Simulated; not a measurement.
{"formula": "CuSc5Te8", "space_group": "F-43m", "property": "spin–orbit splittings at the band edges", "method": {"name": "r²SCAN with spin–orbit coupling", "program": "dft", "known_error": "In our tests on 11 semiconductors with no atom heavier than tellurium, r²SCAN's split-off energies were typically 5% under the measured ones (in Carrier and Wei, arXiv:cond-mat/0403409), while its gaps are usually too narrow, and its spin splittings have had only one test against measurement (Sakano et al., arXiv:1205.3005)."}, "notes": ["The bands, and so the gap, were made self-consistent with spin–orbit coupling, with no atom moved.", "The remaining notes are on the crystal's structure and ground state.", "r²SCAN+rVV10 puts Cu's and Ag's filled d levels too high, so such a compound's gap is typically 0.6 to 1.1 eV too narrow, and can close.", "With spin–orbit coupling a gap in r²SCAN+rVV10 is usually too narrow, so it needn't be nearer the real one than the gap without."], "structure": {"cell": {"a": 11.921}, "sites": [["Cu", "4a", 0, 0, 0], ["Sc", "4c", 0.25, 0.25, 0.25], ["Sc", "16e", 0.6316, 0.6316, 0.6316], ["Te", "16e", 0.3836, 0.3836, 0.3836], ["Te", "16e", 0.8739, 0.8739, 0.8739]], "relaxed_in": "r²SCAN+rVV10", "starting_structure": "a calculated one from the Alexandria database"}, "values": {"r²SCAN_gap_without_the_coupling_eV": 0.71, "r²SCAN_gap_with_the_coupling_eV": 0.53, "valence_top_at": "Γ", "conduction_bottom_at": "Γ", "valence_split_off_energy_eV": 0.53, "valence_spin_splitting_meV": 0, "conduction_spin_splitting_meV": 0, "conduction_spin_splitting_coefficient_α_eV_Å": "under 0.05"}, "ground_state": {"method": "r²SCAN+rVV10", "program": "dft", "energy_above_hull_meV_per_atom": 70, "magnetic_order": "none"}, "notes_on_the_results": {"notes": ["Without the coupling, the valence edge at Γ is a threefold level. With it, the edge there is fourfold, counting spins, and a twofold level lies 530 meV lower, which is the split-off energy.", "Without the coupling, the conduction edge isn't a threefold level that lies clear of the other bands, so it gets no split-off energy.", "Spins at the valence edge: the band's two branches lie within 1 meV of each other. At Γ the level is fourfold, or nearly, so no one linear coefficient describes it.", "Spins at the conduction edge: the band's two branches lie within 1 meV of each other. Near Γ they have no splitting that is linear in k, or one with a coefficient under 0.05 eV Å."]}, "run_times": {"this_property": ["r²SCAN single point, 2 runs (14 atoms): 9 s (3×3×3 k-mesh) and 19 s (5×5×5 k-mesh) on 4 vCPUs (AMD EPYC).", "r²SCAN single point with band energies, 2 runs (14 atoms, 4×4×4 k-mesh): 13 s (bands at 2 k-points) and 35 s (bands at 32 k-points) on 4 vCPUs (AMD EPYC).", "r²SCAN+SOC single point with band energies (14 atoms, 4×4×4 k-mesh, with a search for the band edges over many further k-points): 51 s on 16 vCPUs (AMD EPYC).", "Together these used 19 vCPU-minutes."]}}